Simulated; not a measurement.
{"formula": "InAl2CrSe6", "space_group": "C2/c", "property": "band gap", "method": {"name": "HSE06, without phonons or spin–orbit coupling", "program": "dft", "known_error": "In our tests on 44 magnetic insulators of 3d metals, HSE06 missed the measured gap, mostly an edge of absorption, by 0.7 eV on average, and was usually too wide."}, "notes": ["Whether the gap is direct is judged in the zone of the magnetic cell, which is twice as large as the crystal's primitive cell and folds its bands.", "HSE06 can open a false gap in a magnetic chalcogenide, pnictide or intermetallic compound of V, Cr, Fe, Co or Ni that is really a metal, or make a real gap far too wide: in one of our tests three times the measured one.", "HSE06 with spin–orbit coupling isn't set up here for magnets.", "Spin–orbit coupling, which is left out, may change this gap.", "The remaining notes are on the crystal's structure and ground state.", "r²SCAN can choose the wrong magnetic order, or give one to a crystal that really has none."], "structure": {"cell": {"a": 12.554, "b": 11.523, "c": 6.676, "beta": 101.78}, "sites": [["In", "4e", 0, 0.2321, 0.25], ["Al", "8f", 0.1906, 0.0931, 0.7986], ["Cr", "4e", 0, 0.5888, 0.25], ["Se", "8f", 0.1097, 0.4198, 0.1179], ["Se", "8f", 0.128, 0.2678, 0.6216], ["Se", "8f", 0.1322, 0.0771, 0.1114]], "relaxed_in": "r²SCAN", "starting_structure": "a calculated one from the Alexandria database"}, "values": {"band_gap_eV": 1.58, "gap_type": "indirect", "least_direct_gap_eV": 1.63, "band_gap_with_spin_orbit_eV": null}, "ground_state": {"method": "r²SCAN", "program": "dft", "energy_above_hull_meV_per_atom": 78, "band_gap_eV": 1.03, "magnetic_order": "antiferromagnetic"}, "run_times": {"this_property": ["HSE06 single point with band energies (40 atoms, 6 k-points, bands at 10 k-points, spin-polarised): 1.8 min on 32 vCPUs (Intel Xeon)."]}}